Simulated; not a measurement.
{"formula": "TaVO5", "space_group": "P2_1/c", "property": "vacancy", "of": {"defect": "O vacancy", "charge": 0}, "method": {"name": "r²SCAN supercell, relaxed in a fixed cell", "program": "dft", "known_error": "In 25 pure metals the vacancy's energy was 0.3 eV from the measured one on average and up to 1.1 eV off, and O's in twelve oxides 0.8 eV and up to 1.9; no alloy or metallic compound was checked, and of magnetic compounds only two oxides, whose O vacancies were 0.3 and 0.9 eV too high."}, "notes": ["Only the neutral defect was calculated, though in a crystal with a gap a charged one may cost less.", "An element's sites are numbered in the order in which the structure lists them.", "The values leave out spin–orbit coupling.", "The remaining notes are on the crystal's structure and ground state.", "In our tests on thirteen oxides of pentavalent V, the gap in r²SCAN was from 13% narrower than the measured one to 30% wider, and more often wider."], "values": {"formation_energy_with_its_atom_put_in_its_element_eV": null, "element_as": null, "change_of_net_moment_muB": null}, "structure": {"cell": {"a": 13.778, "b": 5.53, "c": 13.901, "beta": 120.34}, "sites": [["Ta", "4e", 0.0587, 0.2472, 0.3578], ["Ta", "4e", 0.4413, 0.7486, 0.7991], ["V", "4e", 0.1544, 0.7406, 0.562], ["V", "4e", 0.3457, 0.2424, 0.9076], ["O", "4e", 0.0054, 0.5197, 0.2604], ["O", "4e", 0.0768, 0.7452, 0.1268], ["O", "4e", 0.1194, 0.5251, 0.9724], ["O", "4e", 0.128, 0.0237, 0.9925], ["O", "4e", 0.2045, 0.248, 0.3654], ["O", "4e", 0.2953, 0.7425, 0.1611], ["O", "4e", 0.3749, 0.522, 0.3669], ["O", "4e", 0.378, 0.0234, 0.3509], ["O", "4e", 0.423, 0.2371, 0.5499], ["O", "4e", 0.4971, 0.0192, 0.757]], "relaxed_in": "r²SCAN", "starting_structure": "a calculated one from the Materials Project"}, "ground_state": {"method": "r²SCAN", "program": "dft", "energy_above_hull_meV_per_atom": 0, "magnetic_order": "none"}, "notes_on_the_results": {"notes": ["Its energy isn't settled. Of the 80 atoms over 5.0 Å away, it moves 1 by more than the 0.5 Å that is allowed. The largest such move is O's 0.76 Å, so the supercell may be too small for it, or the crystal unstable. In a supercell of 112 atoms that repeats every 11.1 Å, the calculation gave 4.60 eV for the vacancy on O3, against O₂ molecules. The cell's net moment changed by 2.00 μB. A lone vacancy's energy in this crystal may be very different, so nothing here counts as a value. A learned potential (PET-OMat) gave DFT its first guess."]}, "run_times": {"this_property": ["The learned potential PET-OMat, relaxations of a supercell with a vacancy (111 atoms, 10 defect positions): 9.2 min on 16 vCPUs (AMD EPYC).", "r²SCAN relaxation in a fixed cell, 39 runs (6 k-points): from 70 s (111 atoms, 8 steps) to 6.4 min (111 atoms, spin-polarised, 14 steps) on 16 vCPUs, summing to 2.1 h.", "r²SCAN single point, 61 runs: from 20 s (56 atoms, 16 k-points) to 4.4 min (111 atoms, 6 k-points, spin-polarised) on 16 vCPUs (AMD EPYC), summing to 87 min.", "Together these used 60 vCPU-hours.", "Its runs, timed or not, include those on the perfect crystal, but not any shared ones behind its element's energy."]}}